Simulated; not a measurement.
{"defect": "a dangling bond on Si, backed by two O and one Si", "passivant": "O", "place": "1.4 Å into the amorphous SiO₂ from interface 1, Si(110) under SiO₂", "stack": "SiO₂ on Si(110)", "series": ["one dangling bond's passivants (at H123, a dangling bond on Si, backed by two O and one Si) in a stack of SiO₂ on Si(110), by the passivant", "O on the dangling bonds in a stack of SiO₂ on Si(110)", "O, at the dangling bond that H123 leaves in a stack of SiO₂ on Si(110), and in stacks of the same bonding, by the channel's share of Ge"], "model": "The clean cell has 231 atoms and is 10.9 × 11.5 Å in the plane. It repeats 19 Å of Si and 12 Å of amorphous SiO₂, with no vacuum. In the plane the Si has r²SCAN's lattice constant (a = 5.444 Å). The film is one small, fully bonded network of about 2.3 g/cm³, which stands in for the glass. The channel's atoms with one, two and three bonds to O number 10, 1 and 0 at interface 1, and 10, 0 and 0 at interface 2. The cell is one of 48 networks that were annealed by switching bonds under a model of springs, with six H atoms on chosen sorts of site. The learned potential PET-MAD relaxed the lowest, and r²SCAN chose among eight for a low energy, a clean gap, a small field in the channel and a usual density. The cell was aged until 47 anneals and pushes with PET-MAD proposed nothing that r²SCAN put 0.01 eV lower. r²SCAN then relaxed its atoms and its period. A real interface has many local structures, and this is only one.", "method": "Plane-wave PAW DFT in our DFT code, with waves that fade out about a cutoff of 510 eV and end at 561, the one k-point (¼, ¼, ¼) and 0.01 eV of Gaussian smearing. The meta-GGA r²SCAN and the screened hybrid HSE06 each relaxed all the atoms, at a fixed lattice. The learned potential PET-MAD, which knows no charge, relaxed 12 starts of the bare defect and 72 with the passivant, and proposed their forms. Rough neutral single points, and then the relaxed states' orbitals, suggested which charges could be stable with the Fermi level between about -1.6 and 2.7 eV on HSE06's scale below. No charge past ±4 was tried, nor past ±2 in a cell that differs from the clean one only by an O atom or an added H. r²SCAN relaxed the likeliest forms, and any that were built by rule, with the charge +1, 0 or −1 when bare and 0 or −1 with the passivant. In each charge that the passivated one held, it also relaxed any new form among the lowest two that another learned potential found from those forms and 32 or more distortions. For the passivated defect that search had two rounds, whose starts and forms are counted together, repeats included. The second had more and other distortions, and handed up to twice as many forms to r²SCAN. HSE06 relaxed the lowest of them, and further starts. Each charge's lowest state was then solved again with a free spin and a search for lower electronic states. A charge counts only if it stays at the defect, and its periodic images are removed by this study's own solution of Komsa and Pasquarello's model for layered dielectrics. The single points are only of the charges that HSE06 holds. So small a cell can't show a shallow level. A layer's band edges are calculated apart, in the same functional on a k-mesh, and lined up by the potential at its inner atoms. They are the bulk material's, and lack a thin layer's confinement, though a monolayer's are those of the lone sheet. A crystal's have r²SCAN's shift from spin–orbit coupling, which nothing else has, and a glass's lie in the tails of its bands. No energy has vibrations or temperature.", "known_errors": "Against 10 measured activation energies of H₂'s reaction with dangling bonds and of the H's loss, with zero-point terms, HSE06 was 0.35 eV off on average (16% of their size). That missed our marks, but beat predicting no change between like cases. The others' mean misses were: HISS 0.36 eV (17%), r²SCAN 0.39 eV (18%). At the Si and Ge of a channel, its barriers counted from H₂ in the gas were on average 0.33 eV too low (21%), and its energies to free an H atom 0.48 eV too high (18%). Some of the measured barriers count from H₂ dissolved in the oxide, which could move that first error by 0.1 eV (6%) either way. Those are all in Si, SiGe, SiC or SiO₂, and no other material's, passivant's or step's energy was checked. r²SCAN's anharmonic X–H stretches were on average 2.6% from 12 measured ones, some of them on free surfaces. That failed our check, as it did no better between like cases than predicting no change. Against 10 measured levels of dangling bonds at Si and SiC under SiO₂, HSE06 was 0.58 eV off on average (28% of the gap). That failed our check, as it did no better between like cases than predicting no change. On Si its +1/0 levels were on average 0.31 eV too low (28%), and its 0/−1 levels 0.13 eV too high (12%). On SiC those of a C adatom over a second-layer C, which may not be the measured centre, were 2.01 eV too high (62%). Against 46 measured levels of main-group defects in bulk crystals, placed in the middle of such stacks' channels, HSE06 gave a value for 43, and was 0.13 eV off on average (7% of the gap). That missed our marks, but beat predicting no change between like cases. Against 24 measured levels of transition metals placed likewise, HSE06 was 0.18 eV off on average (13% of the gap). That passed our check. Against 9 measured levels in insulators, which are less surely assigned, HSE06 gave a value for 7, and was 0.54 eV off on average (8% of the insulator's calculated gap), mostly too low. That missed our marks, but beat predicting no change between like cases. Against 36 measured valence offsets at insulators, HSE06 was 0.73 eV off on average (36% of their size), mostly too low. That missed our marks, but beat predicting no change between like cases. HSE06's isotropic hyperfine couplings were a median of 22% from 9 measured ones. That missed our marks, but beat predicting no change between like cases. This stack's HSE06 barrier for holes from Si into amorphous SiO₂, as a mean over its interfaces, is 0.91 eV (20%) under the median of 4 laboratories' measurements. This stack's HSE06 barrier for electrons from the valence edge of Si into amorphous SiO₂, as a mean over its interfaces, is 0.33 eV (8%) under the median of 2 laboratories' measurements. A 4×4 k-mesh moved r²SCAN's formation energies of seven defects by up to 0.03 eV (about 1%) in a stack on Si that is 12 Å wide, and a Si vacancy's by 0.18 eV (about 5%) in one of 11 Å. The search for forms had one round unless the method says two, and it can miss a lower one, above all in a glass. After one round, a harder search put some charge over 0.1 eV lower in r²SCAN in 18 of 70 random defects, by 0.55 eV on average (19% of those formation energies) and up to 1.3. After two, a third round did so in 8 of 50 others, by 0.47 eV on average (23% of those formation energies) and up to 1.0. A state with fewer than two unpaired electrons had our DFT code's light search for lower electronic states, and its standard one lowered none of 180 such states. In 139 defects, VASP's r²SCAN levels on the same structures differed by 0.02 eV on average (0.8% of the first layer's HSE06 gap). In 73 cases drawn at random, a wider search from another seed found a passivated form over 0.1 eV lower in r²SCAN for 21, by up to 3.44 eV (74% of its binding energy). In 69 cases, VASP's r²SCAN binding energy on the same structures differed by 0.03 eV on average (0.5%).", "notes": ["The stack was built round an H atom at this site, so a larger passivant may have less room than one that was there as the insulator grew.", "In each charge the search preferred forms in which the passivant stays as a cap on that atom. One with other bonds can be lower.", "In HSE06 the passivant isn't only a cap, as it also bonds to other atoms: in charge −1, Si130. Such a charge's energies aren't those of one bond.", "Bare: The defect may have further levels in its own layer's wider gap, since a charge whose orbital lies in the bands of Si can't be kept on it here.", "Bare: At a level outside the gap of Si, one of the two charges would in time give its carrier to those bands. It stays at the defect here, since this thin cell's gap is wider or its own atoms hold it.", "With the passivant: Other charges were tried only in r²SCAN, which gave none that HSE06 took up. This cell can't show a shallow level.", "With the passivant: The defect may have further levels in its own layer's wider gap, since a charge whose orbital lies in the bands of Si can't be kept on it here."], "conventions": "Edges, levels and orbitals count from each functional's own valence edge of Si, where that layer comes nearest to the bare defect. A built-in field makes that edge vary with depth, which moves any energy that changes the charge. A binding energy is what it takes to remove the passivant, and a reaction energy is negative where passivation gives energy off. An energy at an edge or at mid-gap has the Fermi level there in Si, and each defect in its lowest held charge. Atoms keep their numbers in the clean stack, added ones follow those, and z runs across the layers. Each near atom is at its periodic image nearest the defect, so a bond may cross the cell's edge. An IAO charge is an atom's charge in our DFT code's intrinsic atomic orbitals.", "band_edges_eV": {"HSE06": {"Si": {"valence": 0.0, "conduction": 1.13}, "amorphous SiO₂": {"valence": -3.53, "conduction": 3.94}}, "HISS": {"Si": {"valence": 0.0, "conduction": 1.41}, "amorphous SiO₂": {"valence": -4.02, "conduction": 4.53}}, "TASK": {"Si": {"valence": 0.0, "conduction": 1.0}, "amorphous SiO₂": {"valence": -3.3, "conduction": 5.2}}, "r²SCAN": {"Si": {"valence": 0.0, "conduction": 0.76}, "amorphous SiO₂": {"valence": -2.95, "conduction": 3.41}}, "G₀W₀ from HSE06, in the bulk crystal, on HSE06's scale, with no like correction to the defect's levels": {"known_error": "G₀W₀'s edges aren't shown to be better than the hybrids'. It has no vertex terms or vibrations, its gap of Si is 1.41 eV, or 26% over the 1.12 measured at room temperature, and a start from r²SCAN made seven crystals' gaps 6 to 15% narrower.", "Si": {"valence": -0.55, "conduction": 0.86}}}, "binding_energy_eV": {"against a free O atom": {"with both in charge −1": {"HSE06": 8.4, "HISS": 8.73, "r²SCAN": 8.61}, "at the valence edge": {"HSE06": 6.25, "HISS": 6.04, "r²SCAN": 7.07}, "at mid-gap": {"HSE06": 7.38, "HISS": 7.45, "r²SCAN": 7.74}, "at the conduction edge": {"HSE06": 7.99, "HISS": 8.22, "r²SCAN": 8.12}}}, "reaction_energy_at_mid-gap_eV": {"exchanging atoms with O₂ molecules": {"HSE06": -4.66, "HISS": -4.92, "r²SCAN": -4.91}, "from H₂O, giving off H₂": {"HSE06": -2.05, "HISS": -2.16, "r²SCAN": -2.43}}, "effect on the gap of Si": {"bare, it has a deep level in the gap; with the passivant, it has the charge −1 across the gap, as a fixed charge or an ionised acceptor": ["HSE06", "HISS", "r²SCAN"]}, "lowest_held_charges_as_the_Fermi_level_rises_through_that_gap": {"bare": {"HSE06": ["+1", "0"], "HISS": ["+1", "0"], "TASK": ["+1", "0"], "r²SCAN": ["+1", "0"]}, "passivated": {"HSE06": ["−1"], "HISS": ["−1"], "r²SCAN": ["−1"]}}, "charge_transition_levels_eV": {"bare": {"+1/0": {"HSE06": 0.62, "HISS": 0.77, "TASK": 0.24, "r²SCAN": 0.29}, "0/−1": {"HSE06": 1.54, "HISS": 1.91, "TASK": 1.44, "r²SCAN": 1.25}}, "passivated": "No deep level was found."}, "agreement_of_the_functionals": {"spread_of_the_binding_energy_at_mid-gap": "0.36 eV, or 5% of HSE06's binding energy", "all_give_the_reaction_with_the_elements_one_sign": true, "all_give_one_effect_on_the_gap": true}, "bare_at_mid-gap_in_HSE06": [{"charge": "+1", "net_spin_moment_mu_B": 0, "atoms": [{"atom": "Si122", "bonds_angstrom": {"O228": 1.576, "O189": 1.584, "Si113": 2.294}, "bond_angles_degrees": [116.7, 119.7, 123.3], "iao_charge": 1.4, "iao_charge_in_the_clean_stack": 1.2}], "largest_move_of_a_host_atom_angstrom": {"within 5 Å": 0.57, "beyond": 0.2}, "localised_orbitals": [{"eV": 1.14, "spin": "both", "filling": 0.0, "share_on_the_near_atoms": 0.68, "largest_shares": {"Si122": 0.33, "Si113": 0.08, "Si105": 0.06}}], "included_correction_for_periodic_images_eV": 0.07}], "passivated_in_HSE06": [{"charge": "−1", "net_spin_moment_mu_B": 0, "atoms": [{"atom": "O232", "bonds_angstrom": {"Si122": 1.596, "Si130": 1.612}, "bond_angles_degrees": [159.8], "iao_charge": -0.92}, {"atom": "Si122", "bonds_angstrom": {"O232": 1.596, "O228": 1.61, "O189": 1.619, "Si113": 2.341}, "bond_angles_degrees": [103.6, 106.4, 108.5, 108.6, 111.9, 117.2], "iao_charge": 1.51, "iao_charge_in_the_clean_stack": 1.2}, {"atom": "Si130", "bonds_angstrom": {"O163": 1.6, "O232": 1.612, "O175": 1.614, "O202": 1.621}, "bond_angles_degrees": [106.1, 106.4, 107.4, 109.3, 110.0, 117.2], "iao_charge": 1.83, "iao_charge_in_the_clean_stack": 1.81}, {"atom": "O224", "bonds_angstrom": {"Si133": 1.574, "Si139": 1.778}, "bond_angles_degrees": [137.6], "iao_charge": -0.94, "iao_charge_in_the_clean_stack": -0.91}], "new_bonds_angstrom": {"Si122–O232": 1.6, "Si130–O232": 1.61, "Si139–O224": 1.78}, "broken_bonds_angstrom": {"Si130–O224": 2.97}, "largest_move_of_a_host_atom_angstrom": {"within 5 Å": 1.28, "beyond": 0.64}, "included_correction_for_periodic_images_eV": 0.0, "near_atoms_angstrom": {"O232": [-0.7, -0.02, 0.39], "Si122": [0.7, 0.02, -0.39], "O189": [1.52, -1.3, 0.07], "O228": [1.47, 1.38, -0.01], "Si130": [-1.78, -0.36, 1.53], "Si113": [0.06, 0.14, -2.64], "O202": [-1.48, -1.84, 2.13], "O163": [-1.76, 0.86, 2.56], "O175": [-3.22, -0.46, 0.82], "O205": [-1.99, -2.34, -1.54], "O193": [-2.12, 2.35, -1.34], "Si157": [2.35, -2.54, -0.52], "Si154": [2.07, 2.83, -0.36], "Si117": [-1.1, -1.89, -2.85], "H129": [0.87, 1.68, 3.11], "Si118": [-1.22, 2.15, -2.69], "O186": [1.39, -3.5, -1.42], "O226": [3.48, -1.9, -1.47], "Si142": [-4.43, 0.39, 0.21], "Si139": [-2.96, 1.16, 3.7], "O224": [-2.66, -0.46, 4.37], "Si133": [-1.72, -1.12, 5.45]}}], "higher_forms_with_the_passivant": {"charge −1": {"r²SCAN": [{"eV_higher": 0.5, "net_spin_moment_mu_B": 0, "new_bonds_angstrom": {"Si122–O232": 1.59, "Si130–O232": 1.72}}]}}, "charges_tried_and_not_held_with_the_passivant": {"r²SCAN": {"0": "a hole lay in the stack's own filled states, wholly or in part"}}, "run_times": ["r²SCAN relaxation in our DFT code, 14 runs (230 to 231 atoms): 48 to 509 s each on 16 vCPUs (AMD EPYC, Intel Xeon, Intel Xeon 6975P-C).", "search of the defect's forms with the learned potential PET-MAD, 3 runs (230 to 231 atoms): 171 to 816 s each on 16 vCPUs (AMD EPYC).", "r²SCAN single point with a search for lower states in our DFT code, 5 runs (230 to 231 atoms): 84 to 567 s each on 16 vCPUs (AMD EPYC, Intel Xeon).", "r²SCAN rough single points on the proposed forms in our DFT code, 4 runs (230 to 231 atoms): 37 to 90 s each on 16 vCPUs (AMD EPYC, Intel Xeon).", "HSE06 relaxation in our DFT code, 5 runs (230 to 231 atoms): 184 to 424 s each on 16 vCPUs (AMD EPYC, Intel Xeon).", "HSE06 single point with a search for lower states in our DFT code (231 atoms): 36 s on one H100.", "HSE06 relaxation in our DFT code (230 atoms): 28 s on one H200.", "HSE06 single point with a search for lower states in our DFT code, 3 runs (230 atoms): 28 to 47 s each on one H200.", "HISS single point with a search for lower states in our DFT code, 3 runs (230 atoms): 53 to 62 s each on one H200.", "HISS single point with a search for lower states in our DFT code, 2 runs (231 atoms): 43 to 59 s each on one H100.", "TASK single point with a search for lower states in our DFT code, 4 runs (230 to 231 atoms): 85 to 161 s each on 16 vCPUs (AMD EPYC).", "relaxations with a learned potential, and not DFT, 2 runs (231 atoms): 6 to 10 s each on one shared H100.", "HSE06 single point with a search for lower states in our DFT code (231 atoms): 571 s on 32 vCPUs (Intel Xeon).", "r²SCAN relaxation in our DFT code (231 atoms): 13 s on one H100."]}